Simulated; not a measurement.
{"material": "amorphous SiO₂/largely crystalline HfO₂ with an oxide layer of 50% La and 50% Sr", "family": "dipole layers between amorphous silica and largely crystalline hafnia", "design": {"dopant": "La", "codopant": "Sr", "share": 50}, "added_cations_1e14_per_cm2": {"La": 3.63, "Sr": 3.63}, "method": "Learned potentials made this structure. NEP89 quenched the two films, and PET-MAD relaxed them, and then, with every mass set to 25 u, melted the middle of the stack at 5000 K, held it at 3200 K for 4.5 ps, cooled it to 1400 K in 9 ps and then to 100 K, and relaxed it. r²SCAN at 500 eV (PAW, Γ point, dipole correction) then relaxed it for up to 12 steps, towards 0.12 eV/Å. Atoms tagged 0 stayed where the potentials put them, and those tagged 2 moved as one body. The undoped stacks' and crystalline oxides' values were calculated beforehand in the DFT code, with the same PAW files. A threshold shift is the vacuum step of a blank, which is the same stack with a layer of HfO₂, less this stack's.", "check_against_measurements": "This method missed its check: for six elements, differences between mean shifts were 0.32 V off, where 0.25 was allowed and predicting no change gives 0.44. That supports a large change's direction, and not its size. The other quantities are unchecked. Measured with Sr alone, in other stacks: the most negative of five caps of unknown dose (Kirsch et al., Applied Physics Letters, 2008), whose shifts were 0.25 to 0.6 V in size (Sivasubramani et al., VLSI Symposium 2007).", "limits": "There is no silicon channel, gate metal or fixed charge, and the layer was put at the interface by hand. The potentials have no explicit long-range electrostatics. PET-MAD's energies favour large dipoles more than r²SCAN's do, so it probably exaggerates differences between layers. The slab's free faces can set its gap. The melt's height is fixed by an assumed volume for each oxide, which the added thickness mostly repeats.", "note": "This is one small glass. Its step scatters from glass to glass by 0.6 to 1.2 V, depending on the layer, so only the mean of many is a prediction. A state's shares are as the DFT code divides it among the atoms, and another division would give other shares.", "zero_of_the_shifts": "The blank only adds HfO₂ to HfO₂, which should shift nothing, yet its vacuum step lies 0.26 ± 0.05 V from that of the stack with no layer, for an unknown cause. So the zero of these shifts is unsure by about that much, and those from the blank were mostly more negative than the measured ones.", "threshold_shift_of_all_cells_V": {"mean": -0.976, "standard_error": 0.083, "cells": 127, "mean_from_the_stack_with_no_layer": -0.716}, "r2SCAN": {"vacuum_step_hafnia_less_silica_eV": -1.111, "slab_gap_eV": 3.958, "highest_filled_state_shares": {"Si": 0.02, "O": 0.95, "Hf": 0.01, "La": 0.02, "Sr": 0.01}, "lowest_empty_state_shares": {"Si": 0.0, "O": 0.43, "Hf": 0.55, "La": 0.01, "Sr": 0.01}, "threshold_shift_V": -0.417, "largest_force_left_eV_per_angstrom": 0.115, "dopants": {"La": {"effective_coordination_number": 4.74, "oxygen_bond_angstrom": 2.394, "share_of_its_oxygens_on_Si": 0.67, "share_of_its_oxygens_on_Hf": 0.44}, "Sr": {"effective_coordination_number": 5.85, "oxygen_bond_angstrom": 2.598, "share_of_its_oxygens_on_Si": 0.57, "share_of_its_oxygens_on_Hf": 0.52}}, "Si_O_Si_bridges": 40, "oxygens_on_one_Si": 16, "O_O_bonds": 0}, "structure_from_the_learned_potentials": {"cell_angstrom": [10.5, 10.5, 29.0], "elements": "Si O O O O O O O O O Si O Si O O Si Si Si O O O O Si O O O O O Si O O Si O O O Si Si O O O O O O O O Si O Si O O Si Si Si O Si Si Si Si O O Si O O Si O O O Si O O Si O O O Hf Hf Hf O O Hf Hf O O O O Hf O O O Hf O O Hf O O O Hf O O Hf Hf Hf O Hf O O O O Hf O Hf O O O Hf Hf O O O O Hf O Hf O Hf O O O O Hf O O O O O O O Hf O O O O Hf Hf La O Sr O O Sr Sr O O O O O O La La O La Sr", "tags": "101111111000101100001001001001001111110001001000101111111000110011000111211211111111222211121212121221211221222221112122212122121222112111211222111111111111111111", "positions_angstrom": [[6.921, 4.557, 11.694], [1.604, 3.578, 8.516], [8.947, 1.509, 9.681], [8.42, 9.547, 9.548], [5.91, 4.963, 10.455], [7.05, 9.959, 12.723], [5.476, 7.82, 12.811], [1.9, 2.496, 10.929], [5.397, 9.416, 10.588], [5.848, 6.997, 8.879], [1.526, 3.075, 6.983], [8.261, 9.441, 5.252], [9.025, 2.503, 10.942], [1.726, 1.472, 6.918], [10.069, 6.651, 13.805], [9.189, 8.215, 10.122], [8.939, 3.014, 5.898], [4.393, 4.19, 6.925], [9.164, 0.213, 7.375], [5.529, 4.785, 5.867], [0.975, 0.083, 10.053], [5.599, 0.946, 6.081], [9.341, 0.075, 5.758], [3.562, 0.733, 10.346], [7.541, 5.536, 7.436], [2.897, 3.779, 6.32], [4.467, 10.217, 12.98], [0.413, 10.182, 5.496], [8.28, 0.438, 8.696], [2.01, 6.864, 12.532], [4.138, 5.215, 8.158], [7.196, 8.347, 5.884], [1.635, 5.067, 10.678], [8.772, 10.496, 15.05], [9.25, 8.247, 11.694], [1.13, 7.107, 13.888], [1.373, 9.174, 9.301], [4.295, 2.739, 16.687], [1.435, 9.415, 7.736], [3.192, 10.084, 5.847], [8.231, 4.339, 5.195], [9.358, 1.841, 12.382], [5.116, 2.912, 7.621], [6.744, 0.899, 8.41], [8.439, 6.874, 9.575], [7.1, 5.345, 5.877], [7.702, 2.66, 6.922], [7.386, 6.855, 8.38], [2.89, 8.826, 9.768], [7.171, 6.848, 5.196], [1.155, 3.68, 10.075], [4.893, 5.85, 9.508], [2.04, 0.883, 10.975], [7.587, 3.224, 11.071], [4.165, 9.847, 9.654], [8.567, 5.974, 13.788], [5.643, 9.331, 12.232], [1.708, 10.411, 6.479], [7.702, 8.119, 7.414], [9.097, 1.572, 5.106], [4.766, 1.51, 15.707], [3.505, 4.729, 12.637], [4.488, 10.1, 8.076], [6.295, 1.896, 7.219], [0.235, 8.098, 9.572], [1.848, 0.388, 12.481], [5.653, 8.899, 5.902], [4.717, 10.113, 6.467], [10.487, 3.394, 6.409], [10.091, 3.6, 10.407], [2.749, 5.728, 11.629], [3.789, 6.386, 10.547], [4.679, 6.093, 23.893], [6.235, 1.603, 15.105], [5.314, 6.174, 18.303], [6.118, 9.596, 22.367], [2.738, 10.068, 14.185], [4.272, 4.426, 19.283], [1.058, 1.237, 18.095], [7.535, 0.785, 19.754], [1.37, 7.876, 19.408], [3.871, 1.369, 19.21], [6.54, 4.326, 18.092], [9.786, 7.508, 19.126], [2.238, 6.095, 23.842], [0.868, 2.595, 22.361], [9.93, 9.595, 23.893], [5.003, 0.846, 22.075], [1.511, 4.086, 17.944], [5.159, 2.787, 18.523], [8.555, 9.836, 18.936], [10.252, 7.845, 22.079], [4.787, 9.965, 18.49], [5.004, 7.844, 22.08], [4.53, 5.869, 16.45], [10.254, 4.346, 22.077], [2.981, 7.296, 16.592], [2.238, 2.596, 23.835], [3.042, 6.541, 18.727], [8.784, 4.344, 23.47], [6.121, 2.595, 22.372], [7.666, 4.276, 19.782], [9.93, 6.095, 23.893], [7.982, 7.984, 19.6], [4.801, 8.135, 17.716], [5.004, 4.344, 22.079], [2.279, 0.843, 21.88], [8.804, 2.341, 19.642], [0.869, 6.096, 22.367], [2.238, 9.599, 23.84], [3.532, 4.343, 23.468], [7.489, 2.598, 23.849], [7.532, 4.341, 21.886], [3.613, 8.452, 15.119], [2.33, 4.664, 19.673], [10.357, 2.954, 18.491], [7.531, 0.85, 21.886], [8.789, 4.626, 14.681], [7.53, 7.845, 21.885], [4.679, 9.594, 23.891], [3.532, 0.843, 23.465], [6.338, 2.657, 20.26], [6.118, 6.094, 22.369], [6.571, 6.068, 20.184], [3.533, 7.843, 23.469], [7.488, 9.598, 23.84], [6.186, 9.591, 20.106], [2.282, 4.347, 21.881], [1.278, 8.082, 17.398], [8.783, 7.844, 23.469], [9.932, 2.594, 23.89], [10.252, 0.844, 22.075], [1.84, 6.325, 15.153], [9.926, 2.644, 16.558], [4.679, 2.592, 23.894], [1.225, 2.734, 20.206], [0.788, 9.658, 20.269], [2.032, 0.722, 19.748], [7.489, 6.096, 23.842], [9.299, 4.697, 18.778], [1.067, 6.057, 20.302], [2.281, 7.845, 21.885], [0.868, 9.595, 22.365], [8.784, 0.844, 23.47], [1.834, 2.636, 15.953], [8.012, 5.633, 12.262], [10.299, 10.056, 16.877], [7.534, 6.894, 14.649], [7.202, 7.168, 17.979], [4.503, 2.356, 12.373], [9.144, 6.083, 16.838], [6.311, 1.042, 18.199], [3.619, 1.633, 14.539], [2.991, 9.463, 19.183], [1.085, 8.727, 14.062], [4.541, 0.098, 16.495], [1.441, 0.556, 15.369], [8.36, 2.351, 14.703], [5.068, 6.053, 14.044], [6.106, 4.1, 13.019], [9.605, 9.994, 12.948], [6.56, 9.35, 15.085]]}, "structure_after_r2SCAN": {"cell_angstrom": [10.5, 10.5, 29.0], "elements": "Si O O O O O O O O O Si O Si O O Si Si Si O O O O Si O O O O O Si O O Si O O O Si Si O O O O O O O O Si O Si O O Si Si Si O Si Si Si Si O O Si O O Si O O O Si O O Si O O O Hf Hf Hf O O Hf Hf O O O O Hf O O O Hf O O Hf O O O Hf O O Hf Hf Hf O Hf O O O O Hf O Hf O O O Hf Hf O O O O Hf O Hf O Hf O O O O Hf O O O O O O O Hf O O O O Hf Hf La O Sr O O Sr Sr O O O O O O La La O La Sr", "tags": "101111111000101100001001001001001111110001001000101111111000110011000111211211111111222211121212121221211221222221112122212122121222112111211222111111111111111111", "positions_angstrom": [[6.898, 4.674, 11.632], [1.604, 3.578, 8.516], [8.916, 1.556, 9.659], [8.408, 9.569, 9.558], [5.792, 4.972, 10.45], [7.02, 10.122, 12.625], [5.385, 8.01, 12.692], [1.837, 2.623, 10.93], [5.381, 9.574, 10.526], [5.848, 6.997, 8.879], [1.526, 3.075, 6.983], [8.261, 9.441, 5.252], [8.994, 2.62, 10.855], [1.726, 1.472, 6.918], [10.062, 6.792, 13.702], [9.168, 8.245, 10.152], [8.939, 3.014, 5.898], [4.393, 4.19, 6.925], [9.164, 0.213, 7.375], [5.529, 4.785, 5.867], [0.926, 0.24, 9.908], [5.599, 0.946, 6.081], [9.341, 0.075, 5.758], [3.51, 0.888, 10.23], [7.541, 5.536, 7.436], [2.897, 3.779, 6.32], [4.445, 10.462, 12.87], [0.413, 10.182, 5.496], [8.28, 0.438, 8.696], [1.946, 7.067, 12.39], [4.138, 5.215, 8.158], [7.196, 8.347, 5.884], [1.576, 5.188, 10.622], [8.658, 10.777, 14.945], [9.191, 8.297, 11.718], [1.09, 7.337, 13.75], [1.334, 9.263, 9.308], [4.251, 3.214, 16.285], [1.435, 9.415, 7.736], [3.192, 10.084, 5.847], [8.231, 4.339, 5.195], [9.356, 2.026, 12.311], [5.116, 2.912, 7.621], [6.744, 0.899, 8.41], [8.448, 6.901, 9.564], [7.1, 5.345, 5.877], [7.702, 2.66, 6.922], [7.386, 6.855, 8.38], [2.839, 8.953, 9.836], [7.171, 6.848, 5.196], [1.112, 3.787, 10.041], [4.844, 5.896, 9.48], [1.984, 1.01, 10.862], [7.557, 3.344, 10.995], [4.115, 9.955, 9.64], [8.508, 6.245, 13.618], [5.6, 9.522, 12.162], [1.708, 10.411, 6.479], [7.702, 8.119, 7.414], [9.097, 1.572, 5.106], [4.627, 1.905, 15.37], [3.45, 4.916, 12.576], [4.488, 10.1, 8.076], [6.295, 1.896, 7.219], [0.224, 8.173, 9.628], [1.765, 0.432, 12.323], [5.653, 8.899, 5.902], [4.717, 10.113, 6.467], [10.487, 3.394, 6.409], [10.036, 3.718, 10.289], [2.688, 5.891, 11.552], [3.729, 6.507, 10.453], [4.601, 6.702, 23.552], [6.08, 1.864, 14.746], [5.281, 6.733, 18.066], [6.04, 10.205, 22.026], [2.682, 10.355, 14.052], [4.183, 4.942, 18.966], [1.03, 1.797, 17.785], [7.426, 1.378, 19.41], [1.352, 8.463, 19.148], [3.814, 1.936, 18.86], [6.491, 4.884, 17.779], [9.732, 8.124, 18.796], [2.159, 6.704, 23.501], [0.79, 3.204, 22.02], [9.852, 10.203, 23.552], [4.925, 1.454, 21.734], [1.43, 4.646, 17.597], [5.084, 3.356, 18.138], [8.47, 10.429, 18.64], [10.174, 8.454, 21.738], [4.698, 10.498, 18.192], [4.926, 8.453, 21.739], [4.508, 6.302, 16.258], [10.175, 4.954, 21.736], [2.903, 7.664, 16.369], [2.159, 3.204, 23.494], [3.026, 7.086, 18.495], [8.706, 4.952, 23.129], [6.043, 3.203, 22.031], [7.62, 4.82, 19.443], [9.852, 6.703, 23.552], [7.929, 8.571, 19.267], [4.762, 8.659, 17.465], [4.925, 4.952, 21.738], [2.201, 1.451, 21.539], [8.723, 2.911, 19.301], [0.791, 6.704, 22.026], [2.16, 10.207, 23.499], [3.453, 4.951, 23.127], [7.41, 3.206, 23.508], [7.453, 4.949, 21.545], [3.6, 8.739, 14.902], [2.244, 5.22, 19.333], [10.294, 3.496, 18.154], [7.453, 1.459, 21.545], [8.613, 4.922, 14.553], [7.452, 8.453, 21.544], [4.6, 10.203, 23.55], [3.453, 1.452, 23.124], [6.25, 3.23, 19.908], [6.04, 6.702, 22.028], [6.519, 6.655, 19.855], [3.454, 8.452, 23.128], [7.41, 10.207, 23.499], [6.106, 10.197, 19.799], [2.203, 4.955, 21.54], [1.282, 8.601, 17.143], [8.705, 8.453, 23.128], [9.854, 3.202, 23.549], [10.174, 1.453, 21.734], [1.796, 6.581, 15.025], [9.842, 3.044, 16.272], [4.601, 3.201, 23.553], [1.143, 3.317, 19.881], [0.71, 10.265, 19.93], [1.995, 1.313, 19.429], [7.41, 6.704, 23.501], [9.249, 5.246, 18.446], [0.989, 6.632, 19.967], [2.203, 8.453, 21.544], [0.79, 10.204, 22.024], [8.706, 1.453, 23.129], [1.699, 3.029, 15.586], [7.945, 5.819, 12.116], [10.221, 10.517, 16.743], [7.542, 7.26, 14.438], [7.178, 7.761, 17.637], [4.546, 2.546, 12.129], [9.168, 6.668, 16.544], [6.222, 1.592, 17.824], [3.47, 1.994, 14.214], [2.952, 10.017, 18.972], [1.025, 8.943, 13.964], [4.314, 0.538, 16.204], [1.342, 0.892, 15.144], [8.215, 2.651, 14.504], [5.07, 6.243, 13.931], [6.128, 4.229, 12.978], [9.499, 10.147, 12.903], [6.456, 9.618, 15.023]]}, "run_times": ["melt and quench of 2 cells with the learned potential PET-MAD, 64 runs (162 atoms): 2,197 to 5,242 s each on 4 vCPUs (AMD EPYC, Intel Xeon).", "r²SCAN relaxation, 128 runs (162 atoms): 117 to 1,333 s each on 16 vCPUs (AMD EPYC, Intel Xeon).", "HSE06 single point, 4 runs (162 atoms): 443 to 691 s each on 16 vCPUs (AMD EPYC)."]}